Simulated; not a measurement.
{"fragment": "H2", "formula": "H2", "covered_by": "Al*, 16 in the cell, or 14.9 a nm²", "face": "RuAl(100)", "about": "Part of a network of reactions for the thermal atomic layer deposition of RuAl on itself. The slab was cut from the crystal at rev-vdW-DF2's lattice (a = 2.993 Å), and is 8.8 Å thick, with its lowest 57% of atoms held and Al outermost. In rev-vdW-DF2 it had the lowest surface energy of 8 endings of 5 low-index faces that aren't polar, each in its smallest cell, at chemical potentials midway between those of the film's equilibria with its two neighbouring solids. In rev-vdW-DF2's tests of this slab with Cl, CO and an adatom, a finer k-mesh than the energies' moved an energy of adsorption by up to 0.02 eV (0.9%), a wider cell (where the site was the same) by 0.02 eV (0.9%), and more held layers by 0.02 eV (1.2%), where the percentages are of those energies' mean size.", "method": "Plane-wave PAW DFT in our DFT code. rev-vdW-DF2 made the structures and vibrations, from starts that learned potentials proposed, and r²SCAN+rVV10, optB88-vdW and RPBE are single points on those structures. optB88-vdW is close kin to rev-vdW-DF2, so their agreement shows little. RPBE has no dispersion, so it binds large fragments too weakly, to the slab and to each other. A star marks what is adsorbed. Energies are electronic, with no zero-point energy unless they say so. PET-MAD ran with D3 dispersion. The slab is Al48Ru36, with its lowest 48 atoms held, in a cell of 1.07 nm² by 27.5 Å, with a dipole correction. Its k-mesh is 2×2 shifted for structures and 3×3 for energies, which are extrapolated from a Gaussian smearing of 0.2 eV. Each energy had a search for lower electronic states. rev-vdW-DF2's also tested for a magnet, and the other methods have spin only where it found one. In a bond or a structure the slab's atoms are marked (s) and the layer's (l), and z is from the slab's highest atom under the layer alone. Atoms count as bonded within 1.22 times the sum of their covalent radii plus 0.1 Å, and hollows of different stacking aren't told apart. Wavenumbers are with the slab held still, so by the reduced mass the stretch of a bond to one of its atoms is too low, by up to about half where that atom is much the lighter. The layer is held still too, so the stretch of a heavy atom's bond to one of its light atoms can be several times too low. The layer serves as the surface. Its atoms stay near their places in the lowest arrangement found in which all touch the slab, and none of the slab's moves by over about 1.8 Å. Each energy is taken against that layer alone. Whatever the equation names is added to the whole layer. Whether such a layer would form, or last at a process's temperature, isn't tested here.", "the_layer_alone_in_rev-vdW-DF2": {"copies_by_their_bonds": {"Al to 4 Al and 1 Ru": 8, "Al to 4 Al": 4, "no bond to the slab": 4}, "contacts_of_bonding_length_between_copies": {"Al–Al": 40}}, "known_errors": ["Against 9 binding energies of H, O and small molecules on Ru, Rh and Ir, derived from measurements, the mean absolute error was 0.33 eV (29% of the mean size) in rev-vdW-DF2, 0.49 (43%) in r²SCAN+rVV10, 0.33 (29%) in optB88-vdW and 0.29 (25%) in RPBE. In rev-vdW-DF2, all of them were too strong. RPBE's error is mostly that of NH₃ and two alkanes, which it binds too weakly or not at all. In rev-vdW-DF2, 7 differences between them of over 0.2 eV (0.61 on average) were 25% off, and 100% had the right sign. So rev-vdW-DF2 missed our pass mark (0.2 eV and 25%, with differences under 50% off and 85% right in sign). Trends between faces are barely tested. No measured case had a halogen, a precursor or a large ligand, or was on Mo or a compound.", "That check is of clean faces. Among spectators only two values were checked, water's binding among O on Ru and CO's barrier to burning among O on Rh (with 0.44 of a layer, against the measured 0.5), and the mean absolute error was 0.18 eV (20% of the mean size) in rev-vdW-DF2, 0.33 (37%) in r²SCAN+rVV10, 0.18 (21%) in optB88-vdW and 0.27 (30%) in RPBE. These are too few for a pass.", "A lower arrangement may exist. A fragment that is no step's reactant has seldom had such a start.", "Of 161 random states and tops on covered faces, a search twice as long from another seed found one lower by over 0.1 eV for 29 (18%), by 1.12 eV at most, and only a higher one for 25. It found one for 1 of the 2 that had none.", "In 14 random cases with no spin in the narrower cells, VASP's r²SCAN+rVV10 gave the saddles' heights over their two ends within 0.008 eV of this program's on average (1.0% of their mean size), and 0.04 eV at worst."], "search": "The learned potential PET-MAD relaxed 40 starts, and then 16 changes to the lowest. The starts brought the free molecule down onto the layer, so a lower form may lie behind a barrier. Another learned potential relaxed the lowest again, with more starts. DFT relaxed 5 of the proposed structures.", "reaction": "H2(g) → H2*", "its_energy_eV": {"covered": {"rev-vdW-DF2": -0.06, "r²SCAN+rVV10": -0.06, "optB88-vdW": -0.07, "RPBE": 0.01, "range": "0.08 eV, of values near zero (0.01 eV without RPBE)", "signs": "too near zero to tell"}, "clean": {"rev-vdW-DF2": -0.05, "r²SCAN+rVV10": -0.04, "optB88-vdW": -0.06, "RPBE": 0.01}}, "rise_from_the_clean_face_eV": {"rev-vdW-DF2": -0.01, "r²SCAN+rVV10": -0.02, "optB88-vdW": -0.01, "RPBE": 0.01, "range": "0.03 eV, of values near zero (0.01 eV without RPBE)", "signs": "too near zero to tell"}, "in_rev-vdW-DF2": {"bonded": "no bond to the slab", "bonded_on_the_clean_face": "no bond to the slab", "bonds_to_the_slab_Å": "none, and the nearest contact is 3.56 Å", "own_bonds_Å": {"H1–H2": 0.75}, "bader_charge_e": -0.02, "bader_charges_e": {"H1": -0.0, "H2": -0.02}, "work_function_eV": {"the_layer_alone": 4.3, "with_it": 4.27}, "wavenumbers_cm-1": "77 81 100 110 129 4260", "structure_Å": "H1 0.00 0.00 5.74; H2 0.09 0.01 4.99"}, "doubts": ["Some of these results are doubtful; see the notes after them."], "notes_on_the_results": {"doubts": ["The layer itself may not last. In rev-vdW-DF2 a structure of it in which a copy rose out of contact with the slab lay 0.46 eV lower, and was set aside."]}, "run_times": ["a search for a fragment's layers with the learned potential PET-MAD (108 atoms): 731 s on 16 vCPUs (AMD EPYC).", "anneals by molecular dynamics, and relaxations with a learned potential, and not DFT (100 atoms): 118 s on one shared H100.", "relaxations with a learned potential, and not DFT, 2 runs (100 to 102 atoms): 1 to 4 s each on one shared H100.", "rev-vdW-DF2 relaxation of a slab in our DFT code, 9 runs (100 to 102 atoms): 37 to 160 s each on 16 vCPUs (AMD EPYC, Intel Xeon).", "rev-vdW-DF2 single point on a slab in our DFT code, with a search for lower electronic states, 4 runs (100 to 102 atoms): 85 to 340 s each on 16 vCPUs (AMD EPYC, Intel Xeon).", "a search for a fragment's poses with the learned potential PET-MAD (102 atoms): 266 s on 16 vCPUs (Intel Xeon).", "r²SCAN+rVV10 single point on a slab in our DFT code, with a search for lower electronic states, 2 runs (100 to 102 atoms): 182 to 225 s each on 16 vCPUs (Intel Xeon).", "optB88-vdW single point on a slab in our DFT code, with a search for lower electronic states, 2 runs (100 to 102 atoms): 37 to 43 s each on 16 vCPUs (AMD EPYC).", "RPBE single point on a slab in our DFT code, with a search for lower electronic states, 2 runs (100 to 102 atoms): 28 to 67 s each on 16 vCPUs (AMD EPYC, Intel Xeon).", "rev-vdW-DF2 force constants of an adsorbate by finite differences in our DFT code (102 atoms): 176 s on 16 vCPUs (AMD EPYC)."]}